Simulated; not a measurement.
{"formula": "CaLaPd4Sn2", "space_group": "P-6m2", "property": "Bader charges", "method": {"name": "r²SCAN, with Bader's analysis of the density", "program": "our DFT code", "known_error": "In our tests on over 100 crystals, our DFT code's and VASP's mean charges of an element differed by 0.01 e in the median, and by about 0.3 e at most, in perchlorates, where our DFT code's match a calculation with all the electrons."}, "notes": ["A Bader charge is not an oxidation state: in a salt it's usually smaller, and in an alloy it also counts how the atoms share the space.", "Our own script averages the atoms' charges, and gives any maximum of the density on a bond between two like atoms of a non-metal or metalloid to those atoms.", "Electrons between the atoms, as in an electride, count as an atom's unless the density has a maximum there.", "The values leave out spin–orbit coupling."], "values": {"mean_charges_e": {"Ca": 1.41, "La": 1.59, "Pd": -0.82, "Sn": 0.14}, "mean_basin_volumes_Å3": {"Ca": 13.4, "La": 21.7, "Pd": 22.2, "Sn": 23.9}}, "structure": {"cell": {"a": 4.614, "c": 9.302}, "sites": [["Ca", "1a", 0, 0, 0], ["La", "1d", "1/3", "2/3", 0.5], ["Pd", "2g", 0, 0, 0.3194], ["Pd", "2h", "1/3", "2/3", 0.1742], ["Sn", "2i", "2/3", "1/3", 0.2373]], "relaxed_in": "r²SCAN", "starting_structure": "a calculated one from the Open Quantum Materials Database"}, "ground_state": {"method": "r²SCAN", "program": "our DFT code", "energy_above_hull_meV_per_atom": 25, "magnetic_order": "none"}, "run_times": {"this_property": ["Our DFT code, r²SCAN single point with Bader charges (8 atoms, 726 k-points): 33 s on 4 vCPUs (AMD EPYC)."]}}